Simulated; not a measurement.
{"formula": "CeCo2Ge2", "space_group": "I4/mmm", "property": "Bader charges", "method": {"name": "r²SCAN, with Bader's analysis of the density", "program": "our DFT code", "known_error": "In our tests on over 100 crystals, our DFT code's and VASP's mean charges of an element differed by 0.01 e in the median, and by about 0.3 e at most, in perchlorates, where our DFT code's match a calculation with all the electrons."}, "notes": ["A Bader charge is not an oxidation state: in a salt it's usually smaller, and in an alloy it also counts how the atoms share the space.", "Our own script averages the atoms' charges, and gives any maximum of the density on a bond between two like atoms of a non-metal or metalloid to those atoms.", "Electrons between the atoms, as in an electride, count as an atom's unless the density has a maximum there.", "The remaining notes are on the crystal's structure and ground state.", "r²SCAN leaves the 4f electron of trivalent Ce at the Fermi level, which can make an insulator a metal. A partly filled 4f shell has several states in r²SCAN, and a calculation can end in one that is up to 0.1 eV per atom above the lowest.", "r²SCAN can give a metal moments that are too large, or that the real one lacks, and can choose the wrong order."], "caution": "The crystal's structure or ground state is in some doubt; see the notes after the results.", "structure": {"cell": {"a": 4.144, "c": 9.631}, "sites": [["Ce", "2a", 0, 0, 0], ["Co", "4d", 0, 0.5, 0.25], ["Ge", "4e", 0, 0, 0.364]], "relaxed_in": "r²SCAN", "starting_structure": "a calculated one from the Materials Project"}, "values": {"mean_charges_e": {"Ce": 1.53, "Co": -0.27, "Ge": -0.5}, "mean_basin_volumes_Å3": {"Ce": 19.7, "Co": 13.7, "Ge": 17.8}}, "ground_state": {"method": "r²SCAN", "program": "our DFT code", "energy_above_hull_meV_per_atom": 0, "magnetic_order": "ferrimagnetic"}, "notes_on_the_results": {"notes": ["The remaining notes are on the crystal's structure and ground state.", "Learned potentials relaxed some other structures of this formula and put them higher, and DFT didn't calculate them, so one may still be lower."]}, "run_times": {"this_property": ["Our DFT code, r²SCAN single point with Bader charges (5 atoms, 1,152 k-points, spin-polarised): 1.7 min on 4 vCPUs (AMD EPYC)."]}}